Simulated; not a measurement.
{"formula": "Ta5W", "space_group": "P4/mmm", "property": "relaxed structure and formation energy", "method": {"name": "r²SCAN", "program": "dft", "known_error": "On alloys and other crystals with few anions or none in our tests, it missed measured formation enthalpies by 0.05 eV per atom and volumes by 1.5% on average. Its competing phases and elements may have used any of our builds. Put on one zero, their energies agreed within 0.13 meV per atom in nine of ten, but about one magnetic run in fifty ended in another state."}, "notes": ["A learned potential took the relaxation's first steps, and DFT finished it. No distortion of lower symmetry was looked for, except any that an order of spins or orbitals brings, so the crystal may be unstable against one.", "The values with spin–orbit coupling rest on a further run, with no atom moved. All the others leave it out.", "The hull is built from a list of measured and predicted phases of these elements, in the same method. Most of those were relaxed by a learned potential and then loosely by DFT, which in a few left the potential's cell as it was.", "In our tests the cohesive energies of 22 transition metals missed by 0.4 eV per atom on average, and a compound carries its elements' errors in proportion.", "The states at the Fermi level are averaged over about 0.1 eV.", "A label such as Ta1 counts that element's sites, in the structure's order.", "The formation energy is relative to bcc Ta and bcc W."], "values": {"formation_energy_eV_per_atom": -0.032, "energy_above_hull_meV_per_atom": 14, "cohesive_energy_eV_per_atom": 7.99, "band_gap_eV": 0.0, "states_at_fermi_level_per_eV_per_atom": 1.02, "unenhanced_sommerfeld_coefficient_mJ_per_K2_per_mol_of_atoms": 2.41, "density_g_per_cm3": 17.08, "volume_Å3_per_atom": 17.64, "magnetic_order": "none", "formation_energy_with_spin_orbit_eV_per_atom": -0.031, "band_gap_with_spin_orbit_eV": 0.0, "states_at_fermi_level_with_spin_orbit_per_eV_per_atom": 1.04, "dimensions_of_bonding": 3, "is_polar": false, "nearest_neighbours_Å": {"Ta–W": 2.8, "Ta–Ta": 2.84}, "neighbours": {"Ta1": "14 Ta (8 at 2.84, 4 at 3.27 and 2 at 3.38 Å)", "Ta2": "4 W at 2.80 Å and 10 Ta at 2.88 to 3.38 Å", "Ta3": "13 Ta (8 at 2.84 to 2.88 and 5 at 3.27 to 3.31 Å) and 1 W at 3.30 Å", "W": "10 Ta (8 at 2.80 and 2 at 3.30 Å) and 4 W at 3.27 Å"}, "lowest_mixture_of_other_formulas": [{"formula": "Ta3W", "space_group": "Immm", "share_of_atoms": 0.667, "formation_energy_eV_per_atom": -0.064, "structure_is_from": "Alexandria"}, {"formula": "Ta", "space_group": "P-42_1m", "share_of_atoms": 0.333, "formation_energy_eV_per_atom": -0.01, "lies_below_the_elements_reference": true, "structure_is_from": "the Materials Project"}], "energy_above_that_mixture_meV_per_atom": 14}, "structure": {"cell": {"a": 3.269, "c": 9.903}, "sites": [["Ta", "1a", 0, 0, 0], ["Ta", "2g", 0, 0, 0.341], ["Ta", "2h", 0.5, 0.5, 0.1673], ["W", "1d", 0.5, 0.5, 0.5]], "relaxed_in": "r²SCAN", "before_relaxation": {"source": "a calculated one from the Alexandria database", "space_group": "P4/mmm", "cell": {"a": 3.279, "c": 9.94}, "sites": [["Ta", "1a", 0, 0, 0], ["Ta", "2g", 0, 0, 0.3405], ["Ta", "2h", 0.5, 0.5, 0.1681], ["W", "1d", 0.5, 0.5, 0.5]]}}, "notes_on_the_results": {"notes": ["Another structure of this formula, one from Alexandria in space group C2/m, lies 3 meV per atom below the crystal, which counts as a tie, and has nearly the same volume.", "No lower state came from starting with parallel or opposed spins."]}, "run_times": {"relaxation_and_ground_state": ["The learned potential PET-MAD, first guess at the structure, which DFT may not use (6 atoms): 11 s on 4 vCPUs (AMD EPYC).", "r²SCAN single point, 13 runs (6 atoms): from 7 s (288 k-points, light settings) to 19 s (288 k-points, spin-polarised, light settings) on 4 vCPUs (Intel Xeon), summing to 2.9 min.", "r²SCAN relaxation (6 atoms, 384 k-points, 6 steps): 13 s on 4 vCPUs (Intel Xeon).", "r²SCAN relaxation (6 atoms, 864 k-points, 4 steps): 11 s on 16 vCPUs (Intel Xeon).", "r²SCAN single point with band energies (6 atoms, 432 k-points, bands at 205 k-points): 21 s on 4 vCPUs (Intel Xeon).", "r²SCAN single point with density of states (6 atoms, 243 k-points, 1,944-point k-mesh for the density of states): 11 s on 4 vCPUs (Intel Xeon).", "r²SCAN+SOC single point with density of states (6 atoms, 243 k-points, 1,944-point k-mesh for the density of states): 24 s on 16 vCPUs (Intel Xeon).", "Together these used 25 vCPU-minutes."]}}